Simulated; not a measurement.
{"formula": "KIrZnH6", "space_group": "P312", "property": "spin–orbit splittings at the band edges", "method": {"name": "r²SCAN with spin–orbit coupling", "program": "dft", "known_error": "In our tests on 11 semiconductors with no atom heavier than tellurium, r²SCAN's split-off energies were typically 5% under the measured ones (in Carrier and Wei, arXiv:cond-mat/0403409), while its gaps are usually too narrow, and its spin splittings have had only one test against measurement (Sakano et al., arXiv:1205.3005)."}, "notes": ["The bands, and so the gap, were made self-consistent with spin–orbit coupling, with no atom moved.", "Coordinates of k are in the reciprocal axes of the conventional cell.", "The remaining notes are on the crystal's structure and ground state.", "The gap in r²SCAN is typically 20 to 30% too narrow, by our tests.", "With spin–orbit coupling a gap in r²SCAN is usually too narrow, so it needn't be nearer the real one than the gap without."], "structure": {"cell": {"a": 4.606, "c": 5.842}, "sites": [["K", "1a", 0, 0, 0], ["Ir", "1d", "1/3", "2/3", 0.5], ["Zn", "1f", "2/3", "1/3", 0.5], ["H", "6l", 0.0491, 0.3747, 0.3291]], "relaxed_in": "r²SCAN", "starting_structure": "a calculated one from the Alexandria database"}, "values": {"r²SCAN_gap_without_the_coupling_eV": 3.03, "r²SCAN_gap_with_the_coupling_eV": 2.84, "valence_top_at": "near k = (0, 0, 0.33)", "conduction_bottom_at": "near k = (0.33, 0.33, 0.42)", "valence_spin_splitting_meV": 140, "valence_spin_splitting_coefficient_α_eV_Å": 0.48, "conduction_spin_splitting_meV": 79}, "ground_state": {"method": "r²SCAN", "program": "dft", "energy_above_hull_meV_per_atom": 0, "magnetic_order": "none"}, "notes_on_the_results": {"notes": ["Without the coupling, neither edge is a threefold level that lies clear of the other bands, so no split-off energy is given.", "Spins at the valence edge: the band's two branches lie 142 meV apart. The edge lies 0.179 Å⁻¹ from A, where time reversal makes them meet, and 50 meV higher than the band there. Near A they part by 2αk, with a linear coefficient α of 0.48 eV Å along [0 0 1] and next to nothing across it. The spins keep mostly to one axis, along [0 0 1]. Their component along it makes up 100% of their squared length, with each direction of k weighted by its splitting squared. Rashba's pattern makes up 0% of the spins' squared length, with the same weights.", "Spins at the conduction edge: the band's two branches lie 79 meV apart, with their spins along [0 0 1]. The edge is a valley away from the k-points at which time reversal makes them meet, so it has no linear coefficient. Of such points the band comes nearest to the edge at L, 366 meV higher, near which its branches part by 2αk, with α of 0.19 eV Å along [0 2 1], 0.12 along [2 1 0], and 0.05 at right angles to both."]}, "run_times": {"this_property": ["r²SCAN+SOC single point with band energies (9 atoms, 81 k-points, with a search for the band edges over many further k-points): 8 s on 16 vCPUs (Intel Xeon)."]}}